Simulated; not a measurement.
{"formula": "SrLa2GeN4", "space_group": "Cmcm", "property": "band gap under pressure", "method": {"name": "r²SCAN, from cells of slightly less and more volume with the shape and atoms relaxed, at 0 K", "program": "dft", "known_error": "In our tests of r²SCAN on nine mostly stiff crystals without moments, the gap's dE/d ln V was on average 1.0 eV from the measured one and its dE/dP 7 meV per GPa, though a soft crystal's error per GPa can be many times that."}, "caution": "Some of these results are doubtful; see the notes after them.", "structure": {"cell": {"a": 3.573, "b": 12.433, "c": 12.392}, "sites": [["Sr", "4c", 0, 0.0954, 0.25], ["La", "8f", 0, 0.3698, 0.041], ["Ge", "4c", 0, 0.8173, 0.25], ["N", "4a", 0, 0, 0], ["N", "4c", 0, 0.4093, 0.25], ["N", "8f", 0, 0.266, 0.6287]], "relaxed_in": "r²SCAN", "starting_structure": "a calculated one from the Alexandria database"}, "values": {"gap_slope_with_pressure_meV_per_GPa": null, "gap_slope_with_log_volume_eV": null, "least_direct_gap_slope_with_log_volume_eV": 0.78, "hydrostatic_bulk_modulus_GPa": 107}, "ground_state": {"method": "r²SCAN", "program": "dft", "energy_above_hull_meV_per_atom": 95, "band_gap_eV": 0.82, "magnetic_order": "none"}, "notes_on_the_results": {"notes": ["With 2% less and more volume (steps of 0.02 in ln V), and the shape and atoms relaxed, the pressure changes by +2.23 and −2.05 GPa, which is a bulk modulus of 107 GPa. Each 1% of volume changes a by 0.39%, b by 0.37% and c by 0.23%.", "The r²SCAN gap changes by −37 meV when squeezed and by −10 meV when stretched. Those make no single slope, as the bottom of the conduction bands moves to another k-point when squeezed. The squeezed side alone gives a dE/d ln V of 1.85 eV and the stretched side −0.51, and neither counts as a result.", "The least direct gap changes by −17 meV when squeezed and by +14 meV when stretched, so its dE/d ln V is 0.78 eV and its dE/dP is −7.3 meV per GPa.", "A slope of under 1 eV in the volume is within the method's error, so even its sign is unsure.", "The remaining notes are on the crystal's structure and ground state.", "At its size, the gap in r²SCAN is typically 20 to 40% too narrow, by our tests, and can be under half the real one."]}, "run_times": {"this_property": ["r²SCAN relaxation in a fixed cell, 6 runs (16 atoms, 225 k-points): from 19 s (4 steps) to 36 s (3 steps) on 16 vCPUs (Intel Xeon), summing to 2.8 min.", "r²SCAN single point with band energies, 3 runs (16 atoms, 80 k-points, bands at 32 k-points): 37 to 38 s each on 4 vCPUs (Intel Xeon), summing to 1.9 min.", "Together these used 52 vCPU-minutes."]}}